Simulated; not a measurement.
{"formula": "V5CAs3", "space_group": "P6_3/mcm", "property": "altermagnetism and spin splitting", "method": {"name": "r²SCAN", "program": "dft", "known_error": "Its classing of a given order agreed with a second analysis for all 137 antiferromagnets in our tests, so it is as sure as the calculated order and structure."}, "notes": ["The remaining notes are on the crystal's structure and ground state.", "r²SCAN can give a metal moments that are too large, or that the real one lacks, and can choose the wrong order."], "values": {"is_altermagnet": false, "largest_spin_moment_within_a_sphere_μB": 0.93, "best_other_order_less_best_altermagnet_meV_per_magnetic_atom": -9.6}, "structure": {"cell": {"a": 7.119, "c": 5.237}, "sites": [["V", "4d", "1/3", "2/3", 0], ["V", "6g", 0.2235, 0, 0.25], ["C", "2b", 0, 0, 0], ["As", "6g", 0.5975, 0, 0.25]], "relaxed_in": "r²SCAN", "starting_structure": "a calculated one from the Materials Project"}, "ground_state": {"method": "r²SCAN", "program": "dft", "energy_above_hull_meV_per_atom": 134, "magnetic_order": "antiferromagnetic"}, "notes_on_the_results": {"notes": ["In the calculated order, spins are opposed in all of the V1–V1 pairs at 2.62 Å. An element's sites are numbered as they come in the structure. The real crystal's pattern can be another.", "It isn't an altermagnet, since an inversion takes one spin's atoms to the other's, which makes the two spins' bands the same at every k-point. Of the orders that were searched, the best altermagnet lies 9.6 meV per magnetic atom higher."]}}